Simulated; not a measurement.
{"what": "Modifying a surface, as before an etch: added F, on bare NbN(100)", "coverage": "1 F atom in the cell, which is 1.3 per nm², or 1/8 for each (1×1) cell of the unreconstructed face", "series": "The coverage changes, through 1, 2, 4, 6, 8, 12, 16 and 24 in the cell.", "method": "Plane-wave PAW DFT in our DFT code, with a smooth cutoff centred on 570 eV, a shifted 4×4 mesh, a dipole correction, and Gaussian smearing of 0.2 eV, extrapolated to zero. Slabs and gases were relaxed in r²SCAN+rVV10. RPBE and rev-vdW-DF2 are single points on the r²SCAN+rVV10 structures and lattice, and of those only rev-vdW-DF2 has dispersion. The cell keeps the untreated lattice, so a modified layer can be strained. Energies have no zero-point, thermal or spin–orbit terms, and none is a barrier. Each slab's energy had a search for lower electronic states, spin-polarised ones included. Each gas is the lowest of a few shapes, in each functional's own lowest spin, which needn't be the measured ground state.", "starting_surface": "Nb₃₂N₃₂, over 77.5 Å². The slab was cut from the bulk crystal, with 4 atomic layers. The lowest 2 are held at the bulk's places.", "search": "Basin hopping with short anneals, on the learned potentials PET-MAD-XS and PET-MAD-S (1.6), which have no spin, tried 6,009 structures, with the added atoms on the surface, in its bonds and beneath it. The lowest structures with other added elements were also tried here, first on a learned potential. The surface's own atoms could move, but none was added or lost. A structure didn't count if a molecule had come off, if two like added atoms had bonded, if one lay among the held atoms, or if it stood over 6 Å above the starting top. DFT calculated 1 of them and relaxed 1, with PET-MAD-S choosing the optimiser's steps. DFT ranked them without spin, apart from the few that had a search for lower states. The lowest in this cell needn't be the real surface's form, nor one that it can reach.", "known_errors": "This surface's values haven't been checked against measurements. On elemental metals, r²SCAN+rVV10 overbound 14 measured adatoms by a mean 12% of their bonds (0.41 eV), and RPBE erred by 5%. Against nine measured enthalpies of reactions among main-group gases, the bare electronic energies were off by a mean 2% (0.16 eV) in r²SCAN+rVV10, 8% in RPBE, 5% in rev-vdW-DF2 and 2% in HSE06. Against four of tungsten's fluorides, which also lack spin–orbit coupling, r²SCAN+rVV10 overbound by a mean 7% (0.9 eV). Removal energies haven't been checked against measurements, and aren't etch rates. They can jump by several eV between coverages, with how well the hole heals. Of about 1,600 whose remaining atoms another calculation also reached, a fifth were over 10% lower with the rest in its lowest known form. RPBE's removal energies can be far below the others'. In one test each on Si, TiN and HfO₂, relaxing the slabs in RPBE at its own volume raised them by 1, 5 and 19% (up to 0.65 eV), which closed under a fifth of that difference. A second search, twice as hard and from another seed, ended over 0.05 eV a cell above or below the first in 3 of 78 plain overlayers, and in 33 of 76 rebuilt layers. Those 33 differed by a median 3% of the mean reaction energy (0.04 eV), and four by over 10%. On the same structures and one k-point, VASP differed from our DFT code by a mean 0.7% in both 173 reaction energies (0.01 eV) and 100 removal energies (0.03 eV).", "lowest_structure_in_r²SCAN+rVV10": "The added atoms lie on the surface, and break none of its back bonds.", "reaction_energies_eV (negative is downhill)": [{"reaction": "1/2 F₂(g) → F(surface)", "mean_from_the_starting_surface": {"r²SCAN+rVV10": -4.53, "RPBE": -3.99, "rev-vdW-DF2": -4.24}, "methods_on_its_sign": "they agree"}, {"reaction": "F(g) → F(surface)", "mean_from_the_starting_surface": {"r²SCAN+rVV10": -5.39, "RPBE": -4.97, "rev-vdW-DF2": -5.42}, "methods_on_its_sign": "they agree"}, {"reaction": "HF(g) → F(surface) + 1/2 H₂(g)", "mean_from_the_starting_surface": {"r²SCAN+rVV10": -1.72, "RPBE": -1.29, "rev-vdW-DF2": -1.53}, "methods_on_its_sign": "they agree"}], "taking_off_an_atom": {"about": "The energy to take one atom of the surface into the gas, alone or with ligands from within 5 Å. PET-MAD-S ranked up to 12 unlike atoms that have enough within that reach, mostly with only their own and the nearest others, and DFT relaxed what the easiest of those left behind. That had no further search, so each value is an upper bound on its reaction's energy in this cell. A lone atom was taken from a modified site. Bonds and moves are net changes, since a like atom can drop into the hole. Only these products were tried.", "from_this_surface": [{"leaves_as": "NbF(g)", "its_unpaired_electrons_in_r²SCAN+rVV10": 4, "energy_eV": {"r²SCAN+rVV10": 8.1, "RPBE": 7.02, "rev-vdW-DF2": 8.55}, "methods_on_the_sign": "they agree", "bonds_cut": {"Nb–N": 5}, "its_ligands": "It had 1 of its 1 ligand already.", "atoms_tried": 3, "largest_move_of_the_rest_Å": 0.21}], "from_the_starting_surface": [{"leaves_as": "Nb(g)", "its_unpaired_electrons_in_r²SCAN+rVV10": 5, "energy_eV": {"r²SCAN+rVV10": 8.64, "RPBE": 7.92, "rev-vdW-DF2": 9.38}, "methods_on_the_sign": "they agree", "bonds_cut": {"Nb–N": 5}, "atoms_tried": 1, "largest_move_of_the_rest_Å": 0.2}]}, "the_modified_layer": {"about": "All in r²SCAN+rVV10, as means over each group. For the surface's own atoms, two numbers are the values before and after the modification. Bonds are judged by distance. A back bond joins two of the starting surface's atoms, other than H and terminal groups, and counts as broken once it's 25% longer or another atom has gone into it. ICOHP (more negative for a stronger covalent bond, and not a bond energy) and the bond order ICOBI come from our DFT code's own, still provisional projection, and compare only between bonds of the same elements. Bader's charges are left out where their basins are in doubt. Löwdin's depend on the projection, and show only trends.", "added_atoms": [{"atoms": "1 F, bonded to 1 Nb", "height_over_those_Å": 1.93, "Bader_charge_e": -0.71, "Löwdin_charge_e": -0.49, "F–Nb": {"length_Å": 1.931, "ICOHP_eV": -5.72, "ICOBI": 0.67}}], "lowest_and_highest_added_atom_over_the_starting_top_Å": [1.83, 1.83], "mean_distance_to_the_nearest_like_added_atom_Å": {"F": 8.81}, "the_surface's_atoms": [{"atoms": "1 Nb, bonded to 1 F of the added atoms", "rise_Å": 0.21, "Bader_charge_e": [1.81, 2.17], "change_of_Löwdin_charge_e": 0.25, "back_bonds_an_atom": {"before": 5.0, "kept": 5.0}, "kept_back_bonds": {"to": "N", "length_Å": [2.191, 2.228], "ICOHP_eV": [-3.76, -3.37], "ICOBI": [0.57, 0.49]}}], "broken_back_bonds_in_the_cell": 0}, "levels_eV": {"work_function_before_and_after": {"r²SCAN+rVV10": [3.18, 3.89], "RPBE": [3.0, 3.71], "rev-vdW-DF2": [3.56, 4.22]}, "its_change": {"r²SCAN+rVV10": 0.71, "RPBE": 0.71, "rev-vdW-DF2": 0.67}}, "other_structures": {"others_that_r²SCAN+rVV10_relaxed_to_within_0.01_to_0.2_eV_a_cell": 0}, "structure": {"about": "Relaxed in r²SCAN+rVV10, in Cartesian Å, and without its 32 deepest atoms.", "cell": [[8.805, 0.0, 0.0], [0.0, 8.805, 0.0], [0.0, 0.0, 26.0]], "added": ["F 2.20 6.60 10.59"], "others": ["N 6.59 4.41 8.75", "N 4.41 2.18 8.75", "N 0.01 2.19 8.74", "N 6.59 0.01 8.74", "N 2.18 0.03 8.73", "N 4.43 6.58 8.71", "N 8.79 6.59 8.70", "N 2.19 4.38 8.69", "Nb 2.23 6.65 8.66", "Nb 6.62 2.23 8.46", "Nb 2.22 2.19 8.45", "Nb 6.60 6.61 8.45", "Nb 8.78 4.37 8.45", "Nb 8.77 8.77 8.45", "Nb 4.37 8.77 8.45", "Nb 4.37 4.37 8.45", "Nb 4.29 2.33 6.47", "Nb 2.33 8.69 6.47", "Nb 8.71 6.74 6.47", "Nb 6.73 4.29 6.47", "Nb 6.74 8.69 6.47", "Nb 8.69 2.33 6.47", "Nb 2.33 4.31 6.46", "Nb 4.28 6.73 6.46", "N 2.10 6.50 6.43", "N 6.49 2.09 6.40", "N 2.09 2.10 6.40", "N 4.53 0.13 6.39", "N 6.50 6.49 6.39", "N 0.13 4.53 6.39", "N 0.13 0.13 6.39", "N 4.54 4.54 6.39"]}, "run_times": ["r²SCAN+rVV10 relaxation of the starting surface in our DFT code, with other functionals' single points (64 atoms): 2,398 s on 16 vCPUs (Intel Xeon).", "r²SCAN+rVV10 relaxations of a gas in our DFT code, with other functionals' single points, 6 runs (1 to 2 atoms): 29 to 2,282 s each on 8 vCPUs (AMD EPYC, AMD EPYC 9755).", "relaxations with the treatment undone, on the learned potential PET-MAD-S (1.6): 21 s on 32 vCPUs (AMD EPYC 9755).", "r²SCAN+rVV10 relaxations of the surfaces that products leave behind, in our DFT code, with other functionals' single points, 2 runs (63 atoms): 998 to 1,122 s each on 32 vCPUs (AMD EPYC 9755, Intel Xeon 6975P-C).", "basin hopping on the learned potentials PET-MAD-XS and PET-MAD-S (1.6), 2 runs (65 atoms): 583 to 749 s each on 16 vCPUs (AMD EPYC, Intel Xeon).", "r²SCAN+rVV10 relaxations of a coverage's candidates in our DFT code, with other functionals' single points (65 atoms): 1,153 s on 32 vCPUs (AMD EPYC 9755).", "relaxations with a learned potential, and not DFT, 2 runs (65 atoms): 1 s each on one shared H100.", "a look for atoms to remove, on the learned potential PET-MAD-S (1.6): 29 s on 32 vCPUs (AMD EPYC 9755)."]}